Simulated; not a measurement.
{"formula": "Ba3SrPt2", "space_group": "C2/m", "property": "one free layer's structure and bands, and the energy to peel it off the crystal", "method": {"name": "r²SCAN+rVV10", "program": "dft", "known_error": "Layers with moments or a Hubbard U are all but untested against measurement, and in our tests of r²SCAN+rVV10 on others its exfoliation energies lay within the wide scatter of measurements for three crystals and 35% under the one measurement for a fourth, and of gapless layers only graphene has been compared, whose work function it put 0.3 eV too low."}, "notes": ["The layer's values leave out spin–orbit coupling.", "r²SCAN can give a metal moments that the real one lacks, so the layer's may be false, and so may the bands that it has with them.", "The layer was relaxed with about 14 Å of vacuum between its images, keeping its symmetry, and wasn't tested for distortions or unstable vibrations. Its cell is converged to about 0.3% by its stress, with any steps made between relaxations in fixed cells.", "The space group and the ground state are the bulk crystal's, as are the sizes of the errors in the later notes, though their warnings about the method hold for the layer too."], "caution": "Some of these results are doubtful; see the notes after them.", "structure": {"free_layer": {"layer_group_in_its_standard_setting": "p2_1/m11", "cell": {"a": 4.51, "b": 15.632, "gamma": 90.0}, "columns": ["element", "x", "y", "height_Å"], "atoms": [["Ba", 0.75, 0.2093, -1.728], ["Ba", 0.25, 0.4641, -1.68], ["Ba", 0.25, 0.9522, -1.624], ["Ba", 0.75, 0.0478, 1.624], ["Ba", 0.75, 0.5359, 1.68], ["Ba", 0.25, 0.7906, 1.728], ["Sr", 0.75, 0.7079, -1.443], ["Sr", 0.25, 0.2921, 1.443], ["Pt", 0.25, 0.1256, -0.079], ["Pt", 0.75, 0.3753, -0.071], ["Pt", 0.25, 0.6247, 0.071], ["Pt", 0.75, 0.8744, 0.079]], "relaxed_in": "r²SCAN+rVV10"}, "bulk_crystal": {"cell": {"a": 19.531, "b": 4.509, "c": 14.825, "beta": 128.19}, "sites": [["Ba", "4i", 0.06, 0, 0.1976], ["Ba", "4i", 0.1852, 0, 0.5523], ["Ba", "4i", 0.3094, 0, 0.9465], ["Sr", "4i", 0.4406, 0, 0.3017], ["Pt", "4i", 0.1238, 0, 0.8707], ["Pt", "4i", 0.375, 0, 0.6245]], "relaxed_in": "r²SCAN+rVV10", "starting_structure": "a calculated one from the Alexandria database"}}, "values": {"exfoliation_energy_meV_per_Å2": 34.2, "exfoliation_energy_meV_per_atom": 200, "layer_band_gap_eV": 0.0, "layer_states_at_fermi_level_per_eV_per_atom": 0.77, "layer_work_function_eV": 2.65, "layer_magnetic_order": "ferromagnetic", "layer_net_moment_μB_per_formula_unit": 0.61, "layer_thickness_between_outermost_nuclei_Å": 3.46, "layer_strain_when_freed_percent": {"least": 0.0, "greatest": 0.2}, "layer_spacing_in_the_crystal_Å": 7.3, "shortest_contact_between_layers_Å": 4.73}, "ground_state": {"method": "r²SCAN+rVV10", "program": "dft", "energy_above_hull_meV_per_atom": 14, "magnetic_order": "none"}, "notes_on_the_results": {"notes": ["Those differ slightly, which adds to the error of any difference between the runs, and can by itself fail a check.", "Unlike the crystal, the free layer has moments, from a start with parallel spins, which alone was tried.", "The shortest contact between the crystal's layers is Ba–Sr, which may be partly a chemical bond, unlike those in the van der Waals crystals of our tests."]}, "run_times": {"this_property": ["r²SCAN+rVV10 single point, 9 runs (12 atoms, 432 k-points): 46 to 67 s each on 16 vCPUs (AMD EPYC), summing to 8.6 min.", "r²SCAN+rVV10 single point, 4 runs (12 atoms, 48 k-points, cell with vacuum): from 53 s to 2.6 min (spin-polarised) on 16 vCPUs (AMD EPYC), summing to 8.3 min.", "r²SCAN+rVV10 relaxation in a fixed cell, 4 runs (12 atoms, 48 k-points, spin-polarised, cell with vacuum): from 5.0 min (3 steps) to 8.9 min (6 steps) on 16 vCPUs (AMD EPYC), summing to 26 min.", "r²SCAN+rVV10 single point with band energies (12 atoms, 48 k-points, bands at 91 k-points, spin-polarised, cell with vacuum): 3.6 min on 16 vCPUs (AMD EPYC).", "Together these used 12 vCPU-hours."]}}